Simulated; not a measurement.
{"formula": "V3Cr2Al", "space_group": "P4/mmm", "property": "optical response and colour of a metal", "method": {"name": "r²SCAN", "program": "dft", "known_error": "In our tests on 21 metals, its reflectance near 633 nm missed the measured one by 4 percentage points in the median, but by 19 to 28 in copper, TiN and AuAl₂, and in an earlier test by 38 in VN."}, "notes": ["The spectrum is that of independent particles, without local fields or spin–orbit coupling. The free electrons' damping isn't calculated, but taken as 0.1 eV. The transitions between bands are smeared by 0.1 eV, and their lifetimes, which would smooth peaks and dips, are left out.", "A reflectance is a flat surface's at normal incidence, and the colour is that of its mirror reflection in daylight. They and ε are means over polarisations. The film is free-standing and has that mean ε, and the sunlight is AM1.5G. The sphere is far smaller than the wavelength, and a value for a range is a mean over photon energy. The dip is the lowest clear local minimum from 390 to 750 nm, and its place is only rough.", "These are the figures of the magnetic order that is given, and can change much with that order. The plasma energy and colour can be far off if the moments are false.", "The lowest plasmon is taken as the first energy at which ε₁ rises through zero with an ε₂ under 2, or under 5 if that zero is sharp. The strongest peak of energy loss can lie far higher. Over 8 eV ε₁ often grazes zero, so the plasmon can be many eV wide, and another zero could have counted. Its energy hasn't been tested against measurement.", "The remaining notes are on the crystal's structure and ground state.", "r²SCAN puts the magnetic metals Cr, Fe and Co too low in energy beside many of their compounds, so one that has been made can seem unstable, most of all where that element is among its competing phases.", "r²SCAN can give a metal moments that are too large, or that the real one lacks, and can choose the wrong order."], "values": {"unscreened_plasma_energy_of_free_electrons_eV": 2.64, "least_unscreened_plasma_energy_over_polarisations_eV": 0.92, "polarisation_of_plasmon_and_onset": "across c", "lowest_plasmon_eV": 17.05, "interband_onset_eV": null, "reflectance_percent": {"450 nm": 57, "550 nm": 56, "633 nm": 53, "650 nm": 53}, "permittivity_at_633_nm": {"ε1": 13, "ε2": 25}, "dip_in_reflectance": {"wavelength_nm": 630, "reflectance_percent": 53}, "interband_ε2": {"0.5 eV": 47, "0.75 eV": 33, "1 eV": 28, "1.25 eV": 28, "1.5 eV": 33, "2 eV": 25, "3 eV": 29, "5 eV": 8.6}, "colour_CIELAB": {"L*": 79, "a*": -2, "b*": -2, "C*": 3}, "sunlight_absorbed_by_an_opaque_piece_percent": 44, "daylight_through_a_10_nm_film_percent": 14, "width_of_hyperbolic_range_eV": 0.0, "absorption_of_a_small_sphere_in_water_um2_per_um3": {"400 to 700 nm": 7.9, "700 to 1350 nm": 3.2}, "mean_interband_ε2_from_800_to_2500_nm": 32}, "structure": {"cell": {"a": 3.033, "c": 8.77}, "sites": [["V", "1a", 0, 0, 0], ["V", "2g", 0, 0, 0.3162], ["Cr", "2h", 0.5, 0.5, 0.1678], ["Al", "1d", 0.5, 0.5, 0.5]], "relaxed_in": "r²SCAN", "starting_structure": "a calculated one from the Alexandria database"}, "ground_state": {"method": "r²SCAN", "program": "dft", "energy_above_hull_meV_per_atom": 103, "magnetic_order": "antiferromagnetic"}, "notes_on_the_results": {"notes": ["The free electrons' plasma energy is 2.64 eV (3.2 across c and 0.9 along c). The plasmon is given for light polarised across c, where the crystal conducts best. That polarisation's ε₁ first rises through zero at 0.54 eV, but with an ε₂ of 42 that is too damped to count as a plasmon. The lowest zero that is sharp, or has little loss, is the plasmon at 17.05 eV.", "Up to 8 eV, the mean ε₂ of the transitions between bands has local peaks of 34 at 1.5 eV, 31 at 2.4 eV and 6.2 at 7.3 eV. For light polarised across c, the ε₂ of the transitions between bands is already over 1 at 0.3 eV, the lowest energy that is looked at, so no onset is given. A clear window, in which it stays under 1 just above the plasmon, is looked for only where the plasmon lies under 5 eV.", "The absorption of a small sphere of it in water has no strong, clear peak between 0.5 and 5 eV, but rises to 52 μm² per μm³ by 5 eV. The sphere's plasmon needs ε₁ near −3.5 and a small ε₂.", "From 0.3 eV, the lowest energy that is looked at, to 0.53 eV, ε₁ is negative for one polarisation and positive for another, and that is the widest of several such stretches. But to count as hyperbolic it has to be larger in size than ε₂ in both, and no such range is 0.05 eV wide. Within that stretch it comes nearest at 0.30 eV, where ε is −41 + 72i across c and 76 + 79i along c."]}, "run_times": {"this_property": ["r²SCAN single point with independent-particle optics (12 atoms, 576 k-points, 288-point k-mesh for the optics, 172 bands, k·p interpolation between the k-points, spin-polarised): 79 s on 16 vCPUs (AMD EPYC)."]}}